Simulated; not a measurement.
{"formula": "Ce6Mg23As", "space_group": "Fm-3m", "property": "pair of antisites", "of": {"defect": "Ce and Mg on each other's sites", "charge": 0}, "method": {"name": "r²SCAN supercell, relaxed in a fixed cell", "program": "dft", "known_error": "It wasn't checked against measurement; in our tests larger cells changed it by up to 0.52 eV, and may change it by more where the two atoms aren't neighbours or leave their sites."}, "notes": ["Two nearby atoms of unlike elements, from among As, Ce and Mg, were exchanged in a ferromagnetic supercell of 60 atoms that repeats every 10.3 Å, and all atoms were relaxed in the fixed cell.", "An element's sites are numbered in the order in which the structure lists them.", "The remaining notes are on the crystal's structure and ground state.", "r²SCAN leaves the 4f electron of trivalent Ce at the Fermi level, which can make an insulator a metal. A partly filled 4f shell has several states in r²SCAN, and a calculation can end in one that is up to 0.1 eV per atom above the lowest.", "r²SCAN can give a metal moments that are too large, or that the real one lacks, and can choose the wrong order."], "caution": "Some of these results are doubtful; see the notes after them.", "structure": {"cell": {"a": 14.567}, "sites": [["Ce", "24e", 0.295, 0, 0], ["Mg", "4a", 0, 0, 0], ["Mg", "24d", 0, 0.25, 0.25], ["Mg", "32f", 0.1221, 0.1221, 0.1221], ["Mg", "32f", 0.3281, 0.3281, 0.3281], ["As", "4b", 0.5, 0.5, 0.5]], "relaxed_in": "r²SCAN", "starting_structure": "a measured one from the Crystallography Open Database"}, "values": {"energy_to_exchange_two_nearby_atoms_eV": 1.79}, "ground_state": {"method": "r²SCAN", "program": "dft", "energy_above_hull_meV_per_atom": 0, "magnetic_order": "ferromagnetic", "kind_of_order_is_decided_in_this_method": false}, "notes_on_the_results": {"notes": ["Those differ slightly, which adds to the error of any difference between the runs, and can by itself fail a check.", "The cheapest pair is Ce–Mg3 (3.56 Å), whose exchange takes 1.79 eV.", "The mean distance to the atoms that were nearest to each site goes from 2.99 to 2.73 Å with Mg on Ce's site (1 As) and from 3.16 to 3.33 Å with Ce on Mg3's site (7 Mg).", "The exchanged atoms' moments: Ce +1.2 μB, against +1.1 on its own site. Each is counted in a sphere whose size follows the atom's shortest bond, so part of a change can come from that. It changes the crystal's net moment by −0.31 μB.", "A learned potential (PET-OMat) gave DFT its first guesses, and found no other low minimum by pushing the atoms around this pair, leaving aside any in which it goes back. Also relaxed: Ce–Mg4 (3.57 Å), 0.12 eV higher; As–Mg4 (4.34 Å), 0.96 eV higher. Part of that comparison is only on the relaxation's coarser k-points. Further pairs were relaxed only with that potential, which puts As–Mg2 (5.15 Å), As–Mg1 (7.28 Å) and As–Ce (2.99 Å) higher, though it can misrank them, but can't rule out Ce–Mg1 (4.30 Å), Ce–Mg2 (3.70 Å) and As–Mg3 (6.05 Å).", "The remaining notes are on the crystal's structure and ground state.", "The magnetic order is undecided, since the lowest states are too close to rank with confidence."]}, "run_times": {"this_property": ["The learned potential PET-OMat, relaxations of a supercell with an antisite pair (60 atoms, 9 defect positions): 52 s on 16 vCPUs (AMD EPYC).", "r²SCAN relaxation in a fixed cell, 3 runs (60 atoms, 18 k-points, spin-polarised): from 11 min to 47 min (both of those: 5 steps) on 16 vCPUs, summing to 85 min.", "r²SCAN single point, 3 runs (60 atoms, spin-polarised): from 5.1 min (18 k-points) to 61 min (96 k-points) on 16 vCPUs, summing to 78 min.", "r²SCAN single point (60 atoms, 96 k-points, spin-polarised): 14 min on 32 vCPUs (AMD EPYC).", "r²SCAN relaxation in a fixed cell, with its SCF unconverged (60 atoms, 18 k-points, spin-polarised): 23 min on 16 vCPUs (AMD EPYC).", "r²SCAN relaxation in a fixed cell (60 atoms, 18 k-points, spin-polarised, 8 steps): 2.8 h on 32 vCPUs (AMD EPYC).", "r²SCAN single point, 2 runs (30 atoms, spin-polarised): 65 s (36 k-points) and 1.8 min (192 k-points) on 16 vCPUs (AMD EPYC).", "Together these used 146 vCPU-hours.", "Its runs, timed or not, include those on the perfect crystal."]}}